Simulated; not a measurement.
{"formula": "Na6WP4", "space_group": "P6_3mc", "property": "phonon spectrum", "method": {"name": "harmonic phonons by finite displacements in r²SCAN", "program": "The DFT code for the forces and phonopy 4.13 for the interpolation, with our own scripts for the force constants and sums", "known_error": "In our tests of r²SCAN on insulators without moments, the highest optical frequency at Γ, without any longitudinal shift, was typically 1.3% from the measured one (91 crystals) and the entropy at 298 K 1.2% (62), with nine in ten within about 6 and 4%, but one soft polar mode was 30% too low."}, "notes": ["The force constants are from frozen waves at 4 distinct wavevectors, on a superlattice that is at least 14 Å across.", "The LO–TO splitting is from Born charges and ε∞ found by perturbation theory with r²SCAN.", "The sums over the modes are given whether or not the crystal survives to each temperature, and leave out anharmonicity and thermal expansion.", "An instability between the calculated wavevectors could be missed, as could a weak one to a uniform strain.", "The Debye temperature is that of a Debye spectrum with the same mean frequency, and can lie far from the usual one, which rests on the sound waves.", "The dispersion's lines are in the reciprocal axes of the conventional cell, and run from Γ up to the wave that doubles the primitive cell. A point with * is interpolated, which is least sure for the lowest branches, and can make a real mode imaginary. At ζ = 0 the longitudinal modes have their shift for that direction.", "The values leave out spin–orbit coupling.", "The remaining notes are on the crystal's structure and ground state.", "The gap in r²SCAN is typically 20 to 30% too narrow, by our tests."], "structure": {"cell": {"a": 9.117, "c": 7.142}, "sites": [["Na", "6c", 0.1477, 0.8523, 0], ["Na", "6c", 0.4676, 0.5324, 0.3228], ["W", "2b", "1/3", "2/3", 0.7107], ["P", "2b", "1/3", "2/3", 0.0329], ["P", "6c", 0.1946, 0.8054, 0.6083]], "relaxed_in": "r²SCAN", "starting_structure": "a calculated one from the Materials Project"}, "values": {"has_imaginary_modes": false, "highest_frequency_cm-1": 435, "optical_frequencies_at_gamma_cm-1": [81, 85, 85, 98, 98, 99, 99, 108, 113, 113, 120, 122, 124, 124, 127, 130, 132, 132, 134, 141, 141, 149, 149, 151, 153, 161, 161, 161, 161, 165, 169, 169, 179, 179, 179, 181, 181, 185, 190, 190, 194, 194, 205, 209, 217, 220, 220, 220, 220, 222, 226, 229, 229, 230, 230, 380, 380, 391, 396, 399, 399, 433, 434], "frequencies_at_zone_boundary_cm-1": {"M": [38, 42, 62, 73, 77, 79, 95, 101, 103, 106, 111, 112, 115, 118, 121, 126, 128, 130, 131, 132, 136, 139, 142, 148, 149, 151, 155, 155, 156, 156, 158, 161, 163, 164, 165, 169, 170, 179, 180, 181, 186, 192, 192, 193, 195, 201, 207, 209, 221, 221, 226, 226, 226, 228, 229, 234, 234, 241, 380, 382, 391, 392, 397, 422, 434, 434], "A": [52, 52, 52, 52, 76, 76, 80, 80, 80, 80, 116, 116, 124, 124, 124, 124, 128, 128, 129, 129, 136, 136, 136, 136, 145, 145, 153, 153, 153, 153, 168, 168, 168, 168, 168, 168, 180, 180, 180, 180, 195, 195, 195, 195, 201, 201, 213, 213, 222, 222, 222, 222, 228, 228, 228, 228, 233, 233, 392, 392, 392, 392, 410, 410, 434, 434], "L": [59, 59, 68, 68, 70, 70, 75, 75, 97, 97, 106, 106, 116, 116, 128, 128, 129, 129, 137, 137, 138, 138, 146, 146, 148, 148, 155, 155, 156, 156, 159, 159, 162, 162, 171, 171, 177, 177, 183, 183, 184, 184, 186, 186, 196, 196, 205, 205, 224, 224, 226, 226, 228, 228, 234, 234, 237, 237, 391, 391, 397, 397, 407, 407, 435, 435]}, "dispersion_cm-1": {"(ζ, 0, 0)": {"ζ = 0": [0, 0, 0, 81, 85, 85, 98, 98, 99, 99, 108, 113, 113, 120, 122, 124, 125, 127, 130, 131, 131, 134, 141, 146, 149, 149, 151, 153, 161, 161, 161, 162, 165, 169, 174, 179, 179, 181, 181, 181, 185, 190, 194, 195, 195, 205, 209, 217, 220, 220, 220, 222, 226, 226, 229, 229, 230, 244, 380, 380, 391, 396, 399, 421, 433, 434], "ζ = 1/4*": [24, 25, 44, 74, 81, 88, 96, 100, 100, 105, 107, 111, 115, 119, 123, 124, 126, 129, 131, 135, 136, 137, 139, 143, 149, 150, 151, 153, 159, 160, 161, 163, 165, 169, 171, 173, 175, 177, 181, 183, 184, 185, 191, 199, 199, 203, 205, 209, 221, 222, 224, 226, 226, 227, 229, 230, 232, 242, 380, 381, 390, 395, 398, 421, 434, 434], "ζ = 1/2": [38, 42, 62, 73, 77, 79, 95, 101, 103, 106, 111, 112, 115, 118, 121, 126, 128, 130, 131, 132, 136, 139, 142, 148, 149, 151, 155, 155, 156, 156, 158, 161, 163, 164, 165, 169, 170, 179, 180, 181, 186, 192, 192, 193, 195, 201, 207, 209, 221, 221, 226, 226, 226, 228, 229, 234, 234, 241, 380, 382, 391, 392, 397, 422, 434, 434]}, "(ζ, ζ, 0)": {"ζ = 0": [0, 0, 0, 81, 85, 85, 98, 98, 99, 99, 108, 113, 113, 120, 122, 124, 125, 127, 130, 131, 131, 134, 141, 146, 149, 149, 151, 153, 161, 161, 161, 162, 165, 169, 174, 179, 179, 181, 181, 181, 185, 190, 194, 195, 195, 205, 209, 217, 220, 220, 220, 222, 226, 226, 229, 229, 230, 244, 380, 380, 391, 396, 399, 421, 433, 434], "ζ = 1/3*": [52, 52, 56, 65, 65, 91, 99, 101, 101, 108, 108, 115, 115, 116, 116, 125, 125, 131, 132, 132, 133, 144, 145, 146, 146, 153, 153, 157, 157, 157, 162, 162, 162, 162, 169, 169, 170, 174, 174, 182, 190, 190, 190, 195, 196, 196, 210, 210, 222, 222, 226, 226, 226, 228, 234, 234, 235, 235, 383, 386, 386, 392, 392, 423, 434, 434], "ζ = 1/2": [38, 42, 62, 73, 77, 79, 95, 101, 103, 106, 111, 112, 115, 118, 121, 126, 128, 130, 131, 132, 136, 139, 142, 148, 149, 151, 155, 155, 156, 156, 158, 161, 163, 164, 165, 169, 170, 179, 180, 181, 186, 192, 192, 193, 195, 201, 207, 209, 221, 221, 226, 226, 226, 228, 229, 234, 234, 241, 380, 382, 391, 392, 397, 422, 434, 434]}, "(0, 0, ζ)": {"ζ = 0": [0, 0, 0, 81, 85, 85, 98, 98, 99, 99, 108, 113, 113, 120, 124, 124, 127, 128, 130, 131, 131, 134, 141, 141, 149, 149, 153, 160, 161, 161, 161, 161, 166, 169, 169, 179, 179, 181, 181, 183, 185, 190, 190, 195, 195, 205, 209, 217, 220, 220, 220, 220, 226, 229, 229, 230, 230, 239, 380, 380, 396, 399, 399, 419, 433, 434], "ζ = 1/4*": [27, 27, 47, 78, 78, 82, 86, 86, 87, 87, 111, 117, 117, 120, 127, 128, 128, 128, 130, 132, 135, 135, 137, 137, 148, 148, 149, 151, 160, 160, 165, 165, 167, 167, 167, 177, 179, 179, 181, 181, 192, 194, 194, 194, 194, 206, 211, 216, 220, 220, 221, 221, 227, 229, 229, 229, 229, 238, 384, 384, 398, 398, 401, 417, 433, 434], "ζ = 1/2": [52, 52, 52, 52, 76, 76, 80, 80, 80, 80, 116, 116, 124, 124, 124, 124, 128, 128, 129, 129, 136, 136, 136, 136, 145, 145, 153, 153, 153, 153, 168, 168, 168, 168, 168, 168, 180, 180, 180, 180, 195, 195, 195, 195, 201, 201, 213, 213, 222, 222, 222, 222, 228, 228, 228, 228, 233, 233, 392, 392, 392, 392, 410, 410, 434, 434]}}, "density_of_states": {"bin_width_cm-1": 25, "percent_of_modes": [0, 2, 5, 7, 9, 16, 16, 14, 7, 12, 0, 0, 0, 0, 0, 7, 2, 3]}, "mean_frequency_cm-1": 186, "mean_frequency_by_element_cm-1": {"Na": 154, "W": 150, "P": 242}, "debye_temperature_of_the_mean_frequency_K": 356, "widest_gap_cm-1": 136, "branch_groups": [{"branches": 58, "range_cm-1": [0, 244], "kinetic_energy_percent": {"Na": 62, "P": 29}}, {"branches": 6, "range_cm-1": [380, 423], "kinetic_energy_percent": {"P": 82, "W": 17}}, {"branches": 2, "range_cm-1": [433, 435], "kinetic_energy_percent": {"P": 99}}], "zero_point_energy_meV_per_atom": 34.5, "vibrational_free_energy_meV_per_atom": {"50 K": 34, "100 K": 31, "200 K": 13, "298 K": -15, "600 K": -143, "1000 K": -373}, "vibrational_entropy_J_per_K_mol_atoms": {"50 K": 2.9, "100 K": 10.2, "200 K": 22.9, "298 K": 31.8, "600 K": 48.5, "1000 K": 61.1}, "isochoric_heat_capacity_J_per_K_mol_atoms": {"50 K": 6.3, "100 K": 14.9, "200 K": 21.2, "298 K": 23.0, "600 K": 24.4, "1000 K": 24.8}, "isochoric_specific_heat_at_298_K_J_per_g_K": 0.569, "mean_on_site_force_constant_N_per_m": {"Na": 35, "W": 399, "P": 131}, "rms_displacement_along_one_axis_at_298_K_Å": {"Na": 0.145, "W": 0.09, "P": 0.115}, "rms_displacement_along_one_axis_at_0_K_Å": {"Na": 0.073, "W": 0.032, "P": 0.056}, "rms_displacement_by_axis_at_298_K_Å": {"Na": {"c": 0.153, "perpendicular to c": 0.141}, "W": {"c": 0.094, "perpendicular to c": 0.088}, "P": {"c": 0.119, "perpendicular to c": 0.113}}}, "ground_state": {"method": "r²SCAN", "program": "dft", "energy_above_hull_meV_per_atom": 0, "magnetic_order": "none"}, "notes_on_the_results": {"notes": ["The optical frequencies at Γ are without the shift of the longitudinal modes, which takes none above the highest.", "The zone's boundary is listed only where a wave doubles the cell. The softest mode there has 47% of its kinetic energy on W, 28% on P and 25% on Na, and moves the atoms mostly perpendicular to c."]}, "run_times": {"this_property": ["r²SCAN single point (22 atoms, 72 k-points): 36 s on 4 vCPUs (AMD EPYC).", "r²SCAN single point, 62 runs: from 14 s (22 atoms, 72 k-points) to 63 s (44 atoms, 36 k-points) on 16 vCPUs (AMD EPYC), summing to 37 min.", "r²SCAN DFPT permittivity and Born charges with their ground state (22 atoms, 36 k-points, further k-points of its own for the field's response): 57 s on 16 vCPUs (AMD EPYC).", "phonopy, phonon spectrum and thermal properties from given force constants (22 atoms): 3 s on 4 vCPUs (AMD EPYC).", "phonopy, phonon density of states from given force constants (22 atoms): 2 s on 4 vCPUs (AMD EPYC).", "phonopy, phonon dispersion from given force constants (22 atoms): 2 s on 4 vCPUs (AMD EPYC).", "Together these used 10 vCPU-hours."]}}